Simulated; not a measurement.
{"step": "Ta(N(CH3)2)(NH)* → Ta(HN(CH3)2)N*", "face": "ε-TaN(10-11)", "about": "Part of a network of reactions for the thermal atomic layer deposition of TaN on itself. The slab was cut from the crystal at rev-vdW-DF2's lattice (a = 5.210, c = 2.913 Å), and is 9.2 Å thick, with its lowest 58% of atoms held and N outermost. In rev-vdW-DF2 it had the lowest surface energy of 12 endings with the film's own formula, of 4 low-index faces that aren't polar, each in its smallest cell. In rev-vdW-DF2's tests of this slab with Cl, CO and an adatom, a finer k-mesh than the energies' moved an energy of adsorption by up to 0.02 eV (0.7%), a wider cell (where the site was the same) by 0.006 eV (0.3%), and more held layers by 0.03 eV (1.1%), where the percentages are of those energies' mean size. Vibrations are taken on a rigid slab, so by the reduced mass the stretch of a bond to one of its N, other than H's, can be a quarter or more too low. The film is taken to be this form of the crystal, though it may grow in another, or be amorphous.", "method": "Plane-wave PAW DFT in our DFT code. rev-vdW-DF2 made the structures and vibrations, from starts that learned potentials proposed, and r²SCAN+rVV10, optB88-vdW and RPBE are single points on those structures. optB88-vdW is close kin to rev-vdW-DF2, so their agreement shows little, and RPBE has no dispersion, so it binds large fragments too weakly. A star marks what is adsorbed. Each fragment is alone in its cell on a clean face, where a film that grows is crowded and rough. Energies are electronic, with no zero-point energy unless they say so. The slab is Ta48N48, with its lowest 56 atoms held, in a cell of 1.12 nm² by 27.5 Å, with a dipole correction. Its k-mesh is 2×2 shifted for structures and 3×3 shifted for energies, which are extrapolated from a Gaussian smearing of 0.2 eV. Each energy had a search for lower electronic states. rev-vdW-DF2's also tested for a magnet, and the other methods have spin only where it found one. Wavenumbers are with the slab held still, so by the reduced mass the stretch of a bond to one of its atoms is too low, by up to about half where that atom is much the lighter. Reactants and products are each at their lowest found, and apart, from runs that aren't among those timed here. Atoms count as bonded within 1.22 times the sum of their covalent radii plus 0.1 Å, and hollows of different stacking aren't told apart.", "search": "The learned potential PET-MAD began 18 scans and 40 guesses with the bonds half made, and refined the lowest, which it also tried at 24 other places. Another learned potential climbed from 32 copies of the lowest tops. DFT tried 3 of the lowest paths, and a lower one may exist. Moves between sites and conformers are taken to be faster than the step. One calculator jumped between all these structures, which is the likely cause of any warning on its trajectory's energy.", "known_errors": ["Against 15 barriers of small molecules on Ru, Rh, Ir and NiAl, derived from measurements (three are those of functionals that match molecular beams, one of them RPBE), the mean absolute error was 0.41 eV (46% of the mean size) in rev-vdW-DF2, 0.50 (55%) in r²SCAN+rVV10, 0.35 (39%) in optB88-vdW and 0.16 (18%) in RPBE. On average rev-vdW-DF2 put the 7 from the gas 0.56 eV (77%) too low, the 5 splittings on the surface 0.29 eV (31%) too low and the 3 recombinations 0.28 eV (22%) too high. In rev-vdW-DF2, 29 differences between them of over 0.2 eV (0.87 on average) were 58% off, and 86% had the right sign. So rev-vdW-DF2 missed our pass mark (0.2 eV and 25%, with differences under 50% off and 85% right in sign). RPBE met it. Trends between faces are barely tested. No measured case had a halogen, a precursor or a large ligand, or was on Mo or a silicide.", "In all 26 whole reactions that were checked against tabulated enthalpies (of metal halides, carbonyls and RuO₄), all four methods put the way from the gaseous precursor to the film too far uphill, by a mean 1.6 to 1.9 eV a molecule (47% to 57% of the mean size). Their spread doesn't show this error, and how it's shared among the steps is unknown.", "A random 162 steps were searched again on PET-MAD alone, about three times as hard and from another seed. In rev-vdW-DF2 its top was over 0.1 eV lower (about 14% of a typical barrier) in 24, and that much higher in 11. Only 10 of the lower ones were converged saddles that lead to the products, and those were at most 0.5 eV lower.", "As a test of the program alone, VASP made r²SCAN+rVV10 single points on the same structures for 1099 steps of smaller fragments without spin. Its barriers differed from our DFT code's by a mean 0.004 eV (0.6% of their mean size), and by at most 0.03."], "outcome": "The top is a saddle that was converged on DFT's forces, with a negative curvature along its mode. DFT relaxations from its two sides gave the structures before and after it. Those could stop at 0.05 eV/Å, so either may be a shelf and no true minimum.", "top_above_the_reactants_eV": {"rev-vdW-DF2": 1.65, "r²SCAN+rVV10": 1.77, "optB88-vdW": 1.77, "RPBE": 1.41, "range": "0.36 eV, 22% of their mean size (0.12 eV without RPBE)"}, "reaction_energy_eV": {"rev-vdW-DF2": 0.4, "r²SCAN+rVV10": 0.43, "optB88-vdW": 0.4, "RPBE": 0.14, "range": "0.29 eV, 85% of their mean size (0.03 eV without RPBE)", "signs": "agree"}, "rates": {"about": "By transition-state theory, at kT/h over the highest in free energy of the top and the two sides, with no tunnelling, diffusion or count of equivalent paths. Where two fragments meet, a constant is per site, and is to be multiplied by both coverages. The adsorbate's atoms vibrate harmonically on a rigid slab, with imaginary modes and those under 50 cm⁻¹ raised to that, which understates the entropy of what is loosely bound.", "°C": [200, 300, 400], "forward": {"rev-vdW-DF2_zero_point_change_to_the_top_eV": -0.11, "rev-vdW-DF2_prefactor_over_the_top_at_300_°C_per_s": "6.8e+13", "log10_rate_constant_per_s": {"rev-vdW-DF2": [-2.6, 0.3, 2.4], "r²SCAN+rVV10": [-3.9, -0.8, 1.5], "optB88-vdW": [-3.9, -0.8, 1.5], "RPBE": [-0.1, 2.4, 4.1], "range": [3.8, 3.2, 2.6], "range_without_RPBE": [1.3, 1.1, 0.9]}}, "backward": {"rev-vdW-DF2_zero_point_change_to_the_top_eV": -0.19, "rev-vdW-DF2_prefactor_over_the_top_at_300_°C_per_s": "1.6e+13", "log10_rate_constant_per_s": {"rev-vdW-DF2": [1.9, 3.9, 5.4], "r²SCAN+rVV10": [0.9, 3.1, 4.7], "optB88-vdW": [0.5, 2.8, 4.4], "RPBE": [1.6, 3.7, 5.1], "range": [1.4, 1.1, 1.0], "range_without_RPBE": [1.4, 1.1, 1.0]}}}, "in_rev-vdW-DF2": {"apart": {"Ta(N(CH3)2)(NH)*": "Ta to 1 N and 4 Ta; N to 1 Ta (×2)", "Ta(HN(CH3)2)N*": "Ta to 1 N and 4 Ta; N to 2 Ta"}, "along_the_path": {"before": {"eV_against_the_top_on_the_structures_mesh": -1.32, "parting_N11–H12_Å": 1.04, "forming_N6–H12_Å": 3.56, "bonded": "Ta to 2 N and 4 Ta; N to 2 Ta"}, "top": {"eV_against_the_top_on_the_structures_mesh": 0.0, "parting_N11–H12_Å": 1.3, "forming_N6–H12_Å": 1.37, "bonded": "Ta to 2 N and 4 Ta; N to 2 Ta"}, "after": {"eV_against_the_top_on_the_structures_mesh": -0.79, "parting_N11–H12_Å": 2.79, "forming_N6–H12_Å": 1.03, "bonded": "Ta to 2 N and 4 Ta; N to 2 Ta"}}, "at_the_top": {"bonds_to_the_slab_Å": {"Ta1–N(s)": [2.0, 2.08], "Ta1–Ta(s)": [2.75, 2.96, 3.18, 3.33], "N11–Ta(s)": [2.08, 2.14]}, "own_bonds_Å": {"Ta1–N6": 2.14, "C2–N6": 1.46, "N6–C7": 1.46, "Ta1–N11": 2.15, "Ta1–H12": 2.09, "N11–H12": 1.3}, "bader_charge_e": 0.03, "bader_charges_e": {"Ta1": 1.55, "C2": 0.32, "N6": -1.16, "C7": 0.33, "N11": -1.48}, "work_function_eV": {"clean": 4.28, "with_it": 3.48}, "d_band_centre_of_the_bonded_atoms_when_clean_eV": 0.92, "largest_move_of_a_slab_atom_Å": 0.18, "wavenumbers_cm-1": "1419i 49 54 80 116 121 173 178 191 213 252 270 322 484 534 632 917 1032 1052 1104 1117 1229 1248 1393 1417 1422 1431 1443 1461 1568 2889 2891 2940 2947 2974 3007", "structure_Å": "Ta1 0.00 0.00 0.99; C2 -1.36 0.03 3.77; H3 -0.70 -0.38 4.56; H4 -2.18 0.59 4.26; H5 -1.82 -0.82 3.24; N6 -0.62 0.88 2.84; C7 -0.04 2.06 3.48; H8 -0.81 2.64 4.01; H9 0.42 2.71 2.72; H10 0.74 1.78 4.21; N11 -1.73 1.20 0.54; H12 -1.45 1.26 1.81; Ta(s) -1.56 0.10 -1.28; Ta(s) 0.47 -2.53 -0.87; Ta(s) 0.43 2.73 -0.88; N(s) 0.49 0.67 -0.91; Ta(s) 2.57 0.07 -0.46; N(s) -1.04 -1.51 0.18; Ta(s) -2.69 2.73 -0.50"}}, "run_times": ["a search for a fragment's poses with the learned potential PET-MAD (108 atoms): 855 s on 16 vCPUs (AMD EPYC).", "a search for a step's saddles with the learned potential PET-MAD (108 atoms): 981 s on 16 vCPUs (Intel Xeon).", "rev-vdW-DF2 search for a saddle and its ends in our DFT code, with the learned potential PET-MAD choosing the steps, 2 runs (108 atoms): 1,090 to 1,675 s each on 16 vCPUs (AMD EPYC).", "rev-vdW-DF2 relaxation of a slab in our DFT code (96 atoms): 72 s on 16 vCPUs (AMD EPYC).", "rev-vdW-DF2 single point on a slab in our DFT code, with a search for lower electronic states, 3 runs (96 to 108 atoms): 88 to 1,835 s each on 16 vCPUs (AMD EPYC, Intel Xeon).", "r²SCAN+rVV10 single point on a slab in our DFT code, with a search for lower electronic states, 2 runs (96 to 108 atoms): 265 to 280 s each on 16 vCPUs (AMD EPYC).", "optB88-vdW single point on a slab in our DFT code, with a search for lower electronic states, 2 runs (96 to 108 atoms): 127 to 203 s each on 16 vCPUs (Intel Xeon).", "RPBE single point on a slab in our DFT code, with a search for lower electronic states, 2 runs (96 to 108 atoms): 103 to 286 s each on 16 vCPUs (Intel Xeon).", "searches for saddles and their ends with a learned potential, and not DFT (108 atoms): 10 s on one shared H100.", "rev-vdW-DF2 force constants of an adsorbate by finite differences in our DFT code, 2 runs (108 atoms): 1,057 to 1,352 s each on 16 vCPUs (AMD EPYC, Intel Xeon)."]}